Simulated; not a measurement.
{"formula": "K8Br5Cl3", "space_group": "R-3m", "property": "Bader charges", "method": {"name": "r²SCAN+rVV10, with Bader's analysis of the density", "program": "our DFT code", "known_error": "In our tests on over 100 crystals, our DFT code's and VASP's mean charges of an element differed by 0.01 e in the median, and by about 0.3 e at most, in perchlorates, where our DFT code's match a calculation with all the electrons."}, "notes": ["A Bader charge is not an oxidation state: in a salt it's usually smaller, and in an alloy it also counts how the atoms share the space.", "Our own script averages the atoms' charges, and gives any maximum of the density on a bond between two like atoms of a non-metal or metalloid to those atoms.", "The remaining notes are on the crystal's structure and ground state.", "The gap of a halide in r²SCAN+rVV10 is typically 25 to 35% too narrow, by our tests."], "structure": {"cell": {"a": 9.088, "c": 22.271}, "sites": [["K", "6c", 0, 0, 0.254], ["K", "18h", 0.1639, 0.8361, 0.5861], ["Br", "3a", 0, 0, 0], ["Br", "3b", 0, 0, 0.5], ["Br", "9d", 0.5, 0, 0.5], ["Cl", "9e", 0.5, 0, 0]], "relaxed_in": "r²SCAN+rVV10", "starting_structure": "a calculated one from the Alexandria database"}, "values": {"mean_charges_e": {"K": 0.84, "Br": -0.83, "Cl": -0.86}, "mean_basin_volumes_Å3": {"K": 21.7, "Br": 46.9, "Cl": 40.8}}, "ground_state": {"method": "r²SCAN+rVV10", "program": "our DFT code", "energy_above_hull_meV_per_atom": 4, "magnetic_order": "none"}, "run_times": {"this_property": ["Our DFT code, r²SCAN+rVV10 single point with Bader charges (16 atoms, 4×4×4 k-mesh): 35 s on 4 vCPUs (Intel Xeon)."]}}